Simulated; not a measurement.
{"formula": "Mg2Cr3O8", "space_group": "P-1", "property": "electric field gradients and quadrupole couplings", "method": {"name": "r²SCAN+U (U = 1 eV on Cr)", "program": "dft", "known_error": "In our tests on 74 crystals, none a known magnet or with a U, 83 quadrupole couplings lay typically 10% from the measured ones, but small ones can be far off, and in four salts with nearly degenerate d orbitals Fe's Mössbauer splittings were mostly 1.6 to 3 times too large."}, "notes": ["The gradients are for atoms at rest. Vzz is the tensor's principal value of largest size. A coupling is the size of eQVzz/h, for the isotope's tabulated quadrupole moment Q (Stone, IAEA, INDC(NDS)-0833, 2021). A site's number counts its element's sites in the structure's order.", "The gradients are those of the magnetic state, whose order, uneven filling of the orbitals or slight distortion can give a site a gradient or an asymmetry that the structure's symmetry forbids. Where it makes a site's atoms differ, the largest is given. An NQR line leaves out the hyperfine field of that order, which would split it.", "The remaining notes are on the crystal's structure and ground state.", "r²SCAN+U can choose the wrong magnetic order, or give one to a crystal that really has none.", "With a U, an order of the d orbitals can distort a crystal far more than it really does."], "caution": "Some of these results are doubtful; see the notes after them.", "values": {"sites": {"Mg": {"Vzz_1e21_V_per_m2": 1.18, "asymmetry": 0.41, "Vzz_axis": "at 34° to its shortest bond (to O)", "isotope": "25Mg", "quadrupole_coupling_size_MHz": 5.69, "highest_NQR_line_MHz": 1.65}, "Cr1": {"Vzz_1e21_V_per_m2": 8.72, "asymmetry": 0.5, "isotope": "53Cr", "quadrupole_coupling_size_MHz": 31.6, "highest_NQR_line_MHz": 16.5}, "Cr2": {"Vzz_1e21_V_per_m2": -6.65, "asymmetry": 0.32, "isotope": "53Cr", "quadrupole_coupling_size_MHz": 24.1, "highest_NQR_line_MHz": 12.3}, "O1": {"Vzz_1e21_V_per_m2": -1.48, "asymmetry": 0.9, "isotope": "17O", "quadrupole_coupling_size_MHz": 0.915, "highest_NQR_line_MHz": 0.246}, "O2": {"Vzz_1e21_V_per_m2": -4.25, "asymmetry": 0.55, "isotope": "17O", "quadrupole_coupling_size_MHz": 2.63, "highest_NQR_line_MHz": 0.75}, "O3": {"Vzz_1e21_V_per_m2": -2.53, "asymmetry": 0.55, "isotope": "17O", "quadrupole_coupling_size_MHz": 1.56, "highest_NQR_line_MHz": 0.446}, "O4": {"Vzz_1e21_V_per_m2": -1.37, "asymmetry": 0.29, "isotope": "17O", "quadrupole_coupling_size_MHz": 0.851, "highest_NQR_line_MHz": 0.251}}}, "structure": {"cell": {"a": 4.902, "b": 5.647, "c": 5.796, "alpha": 111.83, "beta": 91.23, "gamma": 113.61}, "sites": [["Mg", "2i", 0.1871, 0.4284, 0.6692], ["Cr", "1a", 0, 0, 0], ["Cr", "2i", 0.4986, 0.978, 0.2538], ["O", "2i", 0.076, 0.7985, 0.1584], ["O", "2i", 0.0869, 0.7681, 0.6884], ["O", "2i", 0.4409, 0.2204, 0.0841], ["O", "2i", 0.4586, 0.2205, 0.5828]], "relaxed_in": "r²SCAN+U (U = 1 eV on Cr)", "starting_structure": "a calculated one from the Alexandria database"}, "ground_state": {"method": "r²SCAN+U", "program": "dft", "energy_above_hull_meV_per_atom": 88, "magnetic_order": "ferromagnetic", "kind_of_order_is_decided_in_this_method": false}, "notes_on_the_results": {"notes": ["Where the asymmetry is near 1, Vzz's sign and axis say little.", "The remaining notes are on the crystal's structure and ground state.", "The crystal's relaxation began in space group C2/m with 13 atoms in the primitive cell, and didn't keep that symmetry.", "Another structure of this formula, one from the Materials Project in space group P6_3mc, lies 16 meV per atom below the crystal.", "The magnetic order is undecided, since the lowest states are too close to rank with confidence.", "The gap depends on the order: in r²SCAN+U and on the same k-points, another state, with opposed spins and no net moment, has a gap that is 0.19 eV wider.", "The electrons with a U may settle in several states, and this is the lowest that a search found in this cell.", "In our tests on oxides of tetravalent or pentavalent Cr, so narrow a gap in r²SCAN with a U was typically a quarter of HSE06's. So it may be several times too narrow, though the only one that we could set against measurement was too wide."]}, "run_times": {"this_property": ["r²SCAN+U single point with electric field gradients (13 atoms, 336 k-points, spin-polarised): 30 s on 16 vCPUs (AMD EPYC)."]}}